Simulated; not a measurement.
{"formula": "MgZn2N2", "space_group": "P-3m1", "property": "point defect", "of": {"defect": "Li on Zn's site"}, "method": {"name": "HSE06 supercell at one k-point, with the atoms held where r²SCAN left them after a search in PBEsol, and corrected for its size", "program": "VASP 6.6.1, with our DFT code for the band gap and the permittivities, and pydefect 0.10.1 for the correction"}, "notes": ["Charges from +1 to −1 were calculated, in a supercell of 90 atoms whose images lie 9.9 Å apart. There, at one mean-value k-point, away from Γ, VASP relaxed nine defect structures with PBEsol, and then, with r²SCAN, the best at each charge that the defect held. A relaxation stops, often at its first step in the second functional, once it is predicted to gain under 4 meV more in the first or 8 meV in the second, and that gain is counted. One that runs out of steps may have up to 50 meV left. The size correction (after Kumagai and Oba) uses a static permittivity of 18 to 59 by axis.", "Only the nearest neighbours are listed, so longer bonds may be left out.", "A shallow level's depth isn't the hybrid's own, since the model takes its mass and permittivity from the study in r²SCAN."], "caution": "Some of these results are doubtful; see the notes after them.", "values": {"host_band_gap_eV": 1.45, "stable_charges": [0, -1], "transition_levels": [{"charges": "0/-1", "above_valence_band_eV": 0.01, "below_conduction_band_eV": 1.44, "kind": "shallow acceptor"}]}, "structure": {"cell": {"a": 3.309, "c": 5.73}, "sites": [["Mg", "1a", 0, 0, 0], ["Zn", "2d", "1/3", "2/3", 0.3476], ["N", "2d", "1/3", "2/3", 0.7665]], "relaxed_in": "r²SCAN", "starting_structure": "a calculated one from the Alexandria database"}, "ground_state": {"method": "r²SCAN", "program": "our DFT code", "energy_above_hull_meV_per_atom": 30, "magnetic_order": "none"}, "notes_on_the_results": {"notes": ["VASP then ran HSE06 on two of the defect's structures and on the perfect cell, with the atoms held. Those are the states that were stable in r²SCAN or might become so, and the hybrid hasn't tested any other charge. The valence-band top is the perfect cell's highest level, moved by r²SCAN's step from its k-point to the true top, and the gap of 1.5 eV is HSE06's by our DFT code.", "As the Fermi level rises through the gap, the defect's charge goes from 0 to −1. (0/−1) is shallow: no deeper state of its hole was found, and a hydrogen-like model with a calculated band mass of 0.76 free-electron masses binds it by roughly 0.015 eV. No positive state was found to be stable in the gap.", "Counting from the valence-band top, the study from r²SCAN's energies, in the same gap, has (0/−1) shallow, about 0.015 eV from the valence-band top by a hydrogen-like model.", "At a charge of −1, it has 4 N at 2.00 to 2.45 Å, where Zn had 4 N at 2.02 to 2.40 Å.", "In HSE06 some of the charge is in a band at a charge of 0, so that state is left out.", "These further numbers aren't settled. A state at a charge of 0 isn't counted, since some of the charge is in a band. If it is counted, then by HSE06's own states, at 0 and −1, (0/−1) lies 0.10 eV above the valence-band top. The energy of so spread a hole depends on the cell. At its one k-point, the perfect crystal's highest filled level lies 0.15 eV below the valence-band top, and the hole gains up to 0.13 eV by exchange with itself.", "The remaining notes are on the crystal's structure and ground state.", "At its size, the gap in r²SCAN is typically 20 to 40% too narrow, by our tests, and can be under half the real one."], "on_the_method": {"known_error": "Only two deep acceptors' levels were checked, which were 0.06 and 0.13 eV deeper than measured."}}, "run_times": {"this_property": ["Our DFT code, r²SCAN single point (5 atoms, 196 k-points): 4 s on 4 vCPUs (AMD EPYC).", "Our DFT code, HSE06 single point (5 atoms, 320 k-points): 12 s on 16 vCPUs (AMD EPYC).", "Our DFT code, r²SCAN single point with band energies (5 atoms, 375 k-points, bands at 4 k-points): 5 s on 4 vCPUs (AMD EPYC).", "Our DFT code, r²SCAN DFPT Γ-point phonons, permittivity and Born charges with their ground state (5 atoms, 847 k-points, further k-points of its own for the field's response): 34 s on 4 vCPUs (Intel Xeon 6975P-C).", "pydefect, finite-size charge corrections, 11 runs: 2 to 3 s each on 4 vCPUs, summing to 26 s.", "Its runs, timed or not, include those on the perfect crystal, and the semilocal search for the defect's structures."]}}